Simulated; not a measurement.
{"material": "amorphous Zr₇₉Sr₁₃Sc₈ oxide", "family": "amorphous high-κ oxides", "design": {"base": "Zr", "second": "Sc", "second_percent": 8, "third": "Sr", "third_percent": 13, "fourth": null, "fourth_percent": 0, "nitrogen": 0}, "nominal_atomic_percent": {"O": 64.66, "Sc": 2.83, "Sr": 4.59, "Zr": 27.92}, "method": "The learned potential PET-MAD-S 1.6 cooled 6 melts of about 100 atoms (starting temperature 3800 to 4200 K) at 84 to 92 K/ps, with its pressure corrected to DFT's, to 45% of their starting temperature, and then to 300 K in a few ps. r²SCAN+rVV10 then relaxed each glass's atoms and volume at 0 K. Springs kept the hot anions from pairing. So fast a quench leaves more disorder than a real glass has, and the composition may really crystallise or unmix. VASP then calculated the cells in r²SCAN+rVV10 at one k-point, without spin. A cell counts as relaxed if no force is over 0.15 eV/Å. A learned potential proposes how the ions follow a strain or a field, and directions in which it slides are pinned. That can leave one cell's modulus a fifth too high. The moduli are Voigt's averages, an upper bound. Neighbours are counted within 1.32 times the cation's usual distance to its three nearest anions, and their means are over the cations. The mean bond length averages each kind of bond's median. The formation energy is from the elements' crystals and molecules, whose runs had their own cutoff and k-meshes, with no correction. The electrons' responses are plain r²SCAN's. The spectrum is of independent electrons on a finer mesh, with the empty bands raised by HSE06's shift. Tauc's line is fitted where α is 30,000 to 200,000 per cm, and no gap is given where it ends well below the cells' lowest transitions. The index is at 633 nm, from ε∞ in a finite field, with that spectrum's dispersion.", "check_against_measurements": {"summary": "Against measurements on dense films and bulk glasses of oxides and oxynitrides, this method's mean error, and its root-mean-square error in a change, were: density 1% low and 5% (45 cases); Young's modulus 18% low and 21% (29 cases); index 1% high and 3% (34 cases); dielectric constant κ 3% low and 37% (76 cases); Tauc gap 13% low and 23% (31 cases, and 1 with no value). Over amorphous materials of all sorts, they were 1% high and 2% for 50 bond lengths, and 1% high and 13% for 53 coordination numbers. No formation energy or thermal conductivity was compared.", "properties": {"density": {"bar": "met", "least_change_taken_as_resolved": "12%"}, "Young's modulus": {"bar": "missed, with an error in a change of 21% (23% among films), against a bar of 11% and 64% for predicting no change", "least_change_taken_as_resolved": "26%"}, "refractive index": {"bar": "missed, with an error in a change of 4.1% among films, against a bar of 3.5% and 19% for predicting no change", "least_change_taken_as_resolved": "7%"}, "dielectric constant κ": {"bar": "missed, with an error in a change of 37% (45% among films), against a bar of 15% and 90% for predicting no change", "least_change_taken_as_resolved": "57%"}, "Tauc gap": {"bar": "missed, with an error in a change of 23%, against a bar of 9% and 39% for predicting no change", "least_change_taken_as_resolved": "26%"}, "mean bond length": {"bar": "missed, with an error in a change of 2.7% among films, against a bar of 2% and 22% for predicting no change", "least_change_taken_as_resolved": "4%"}, "mean coordination number": {"bar": "missed, with an error in a change of 13% (15% among films), against a bar of 10% and 69% for predicting no change", "least_change_taken_as_resolved": "17%"}}}, "known_limit": "In the comparison with measurements, five of nine films with much La or Zr had a calculated κ of 1.6 to 1.8 times the measured one, though two of LaLuO₃ had a third too little. So a rise in κ that comes from adding either may not be real.", "density_g_per_cm3": {"mean": 5.179, "standard_error": 0.043, "cells": 6}, "youngs_modulus_gpa": {"mean": 121.319, "standard_error": 3.424, "cells": 6}, "refractive_index": {"mean": 2.124, "standard_error": 0.003, "cells": 4}, "static_dielectric_constant": {"mean": 22.518, "standard_error": 1.138, "cells": 4}, "tauc_gap_ev": {"mean": 5.18, "standard_error": 0.025, "cells": 4}, "mean_coordination": {"mean": 6.509, "standard_error": 0.061, "cells": 6}, "mean_bond_length_angstrom": {"mean": 2.199, "standard_error": 0.006, "cells": 6}, "formation_energy_ev_per_atom": {"mean": -3.644, "standard_error": 0.005, "cells": 6}, "reuss_lower_bound_on_youngs_modulus_gpa": 111.177, "neighbours": {"O": {"Sc": {"number": 0.242, "median_distance_angstrom": 2.112}, "Sr": {"number": 0.562, "median_distance_angstrom": 2.598}, "Zr": {"number": 2.753, "median_distance_angstrom": 2.126}}, "Sc": {"O": {"number": 5.875, "median_distance_angstrom": 2.112}}, "Sr": {"O": {"number": 7.786, "median_distance_angstrom": 2.598}}, "Zr": {"O": {"number": 6.357, "median_distance_angstrom": 2.126}}}, "spectrum": {"note": "Near and below the gap it includes the defect states that so fast a quench leaves.", "photon_energy_ev": [4.2, 4.7, 5.2, 5.7, 6.2, 6.7, 7.2, 7.7, 8.2], "epsilon_2": [0.0, 0.0, 0.049, 0.515, 1.903, 3.69, 5.079, 5.699, 5.7]}, "notes_on_the_results": {"remarks": ["HSE06's highest filled and lowest empty levels at Γ, which may be a defect's, lie 4.99, 5.07, 5.21, 4.99 eV apart in the cells. It puts the six levels on each side of the gap 1.12 eV further apart, on average, than r²SCAN does.", "Tauc's line is fitted to the cells' mean r²SCAN spectrum of independent electrons, raised by that much, where α is 30,000 to 200,000 cm⁻¹. α first reaches 10,000 cm⁻¹ at 5.35 eV and 100,000 cm⁻¹ at 5.90 eV.", "The cells' own indices are 2.115, 2.126, 2.125, 2.131, and those cells' mean density is 5.243 g/cm³."]}, "run_times": ["melt and quench on the learned potential PET-MAD-S 1.6 (with VASP's single points, to correct its pressure), 6 runs (99 to 102 atoms): 7,172 to 13,243 s each on 4 vCPUs (AMD EPYC).", "r²SCAN+rVV10 relaxation in VASP, 6 runs (99 to 102 atoms): 443 to 1,655 s each on 16 vCPUs (AMD EPYC, Intel Xeon).", "r²SCAN response to a field in VASP, 4 runs (99 to 102 atoms): 2,464 to 3,485 s each on 16 vCPUs (AMD EPYC).", "r²SCAN+rVV10 force constants in VASP, 4 runs (99 to 102 atoms): 603 to 1,077 s each on 16 vCPUs (AMD EPYC, Intel Xeon).", "r²SCAN+rVV10 elastic constants in VASP, 6 runs (99 to 102 atoms): 804 to 2,061 s each on 16 vCPUs (AMD EPYC, Intel Xeon).", "HSE06 levels in VASP, 4 runs (99 to 102 atoms): 260 to 589 s each on 16 vCPUs (AMD EPYC, Intel Xeon).", "r²SCAN optical spectrum in VASP, 4 runs (99 to 102 atoms): 1,058 to 1,668 s each on 16 vCPUs (AMD EPYC)."]}